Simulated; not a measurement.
{"formula": "Y3HfZn4", "space_group": "P4/mmm", "property": "relaxed structure and formation energy", "method": {"name": "r²SCAN", "program": "dft", "known_error": "On alloys and other crystals with few anions or none in our tests, it missed measured formation enthalpies by 0.05 eV per atom and volumes by 1.5% on average. Its competing phases and elements may have used any of our builds. Put on one zero, their energies agreed within 0.13 meV per atom in nine of ten, but about one magnetic run in fifty ended in another state."}, "notes": ["A learned potential took the relaxation's first steps, and DFT finished it. No distortion of lower symmetry was looked for, except any that an order of spins or orbitals brings, so the crystal may be unstable against one.", "The values with spin–orbit coupling rest on a further run, with no atom moved. All the others leave it out.", "The hull is built from a list of measured and predicted phases of these elements, in the same method. Most of those were relaxed by a learned potential and then loosely by DFT, which in a few left the potential's cell as it was.", "In our tests the cohesive energies of 22 transition metals missed by 0.4 eV per atom on average, and a compound carries its elements' errors in proportion.", "The states at the Fermi level are averaged over about 0.1 eV.", "A label such as Y1 counts that element's sites, in the structure's order.", "The formation energy is relative to hcp Y (ferromagnetic in r²SCAN, unlike the real metal; the moments lower that metal by about 40 meV per Y atom), hcp Hf and hcp Zn.", "Our list of phases has no other structure of this formula, so none was compared."], "values": {"formation_energy_eV_per_atom": -0.321, "energy_above_hull_meV_per_atom": 42, "cohesive_energy_eV_per_atom": 3.4, "band_gap_eV": 0.0, "states_at_fermi_level_per_eV_per_atom": 0.82, "unenhanced_sommerfeld_coefficient_mJ_per_K2_per_mol_of_atoms": 1.93, "density_g_per_cm3": 6.9, "volume_Å3_per_atom": 21.25, "magnetic_order": "none", "formation_energy_with_spin_orbit_eV_per_atom": -0.322, "band_gap_with_spin_orbit_eV": 0.0, "states_at_fermi_level_with_spin_orbit_per_eV_per_atom": 0.82, "dimensions_of_bonding": 3, "is_polar": false, "nearest_neighbours_Å": {"Hf–Zn": 2.86, "Y–Zn": 3.06}, "neighbours": {"Y1": "8 Zn at 3.07 Å and 6 Y (4 at 3.47 and 2 at 3.66 Å)", "Y2": "8 Zn (4 at 3.06 and 4 at 3.11 Å), 1 Hf at 3.38 Å and 5 Y (4 at 3.47 and 1 at 3.66 Å)", "Hf": "8 Zn at 2.86 Å, 2 Y at 3.38 Å and 4 Hf at 3.47 Å", "Zn1": "8 Y (4 at 3.06 and 4 at 3.07 Å)", "Zn2": "4 Hf at 2.86 Å, 1 Zn at 2.94 Å and 4 Y at 3.11 Å"}, "lowest_mixture_of_other_formulas": [{"formula": "YZn", "space_group": "Pm-3m", "share_of_atoms": 0.625, "formation_energy_eV_per_atom": -0.385, "structure_is_from": "the Materials Project"}, {"formula": "Hf2Zn", "space_group": "I4/mmm", "share_of_atoms": 0.188, "formation_energy_eV_per_atom": -0.202, "structure_is_from": "the Materials Project"}, {"formula": "YZn2", "space_group": "Imma", "share_of_atoms": 0.188, "formation_energy_eV_per_atom": -0.453, "structure_is_by_analogy": true}], "energy_above_that_mixture_meV_per_atom": 42}, "structure": {"cell": {"a": 3.474, "c": 14.083}, "sites": [["Y", "1a", 0, 0, 0], ["Y", "2g", 0, 0, 0.2602], ["Hf", "1b", 0, 0, 0.5], ["Zn", "2h", 0.5, 0.5, 0.1304], ["Zn", "2h", 0.5, 0.5, 0.3957]], "relaxed_in": "r²SCAN", "before_relaxation": {"source": "a calculated one from the Alexandria database", "space_group": "P4/mmm", "cell": {"a": 3.499, "c": 14.104}, "sites": [["Y", "1a", 0, 0, 0], ["Y", "2g", 0, 0, 0.2602], ["Hf", "1b", 0, 0, 0.5], ["Zn", "2h", 0.5, 0.5, 0.1296], ["Zn", "2h", 0.5, 0.5, 0.3945]]}}, "notes_on_the_results": {"notes": ["No lower state came from starting with parallel or opposed spins. The first, coarse run had moments, which died in the relaxation."]}, "run_times": {"relaxation_and_ground_state": ["The learned potential PET-MAD, first guess at the structure, which DFT may not use (8 atoms): 8 s on 4 vCPUs (AMD EPYC).", "r²SCAN single point, 17 runs: from 9 s (8 atoms, 196 k-points, light settings) to 61 s (16 atoms, 98 k-points, spin-polarised, light settings) on 4 vCPUs (Intel Xeon), summing to 8.4 min.", "r²SCAN single point (16 atoms, 128 k-points, spin-polarised, light settings): 28 s on 16 vCPUs (Intel Xeon).", "r²SCAN relaxation, 2 runs (8 atoms, 256 k-points, spin-polarised, 5 steps): 23 to 37 s each on 16 vCPUs (Intel Xeon).", "r²SCAN single point with band energies (8 atoms, 256 k-points, bands at 141 k-points): 24 s on 4 vCPUs (Intel Xeon).", "r²SCAN single point with density of states (8 atoms, 98 k-points, 784-point k-mesh for the density of states): 23 s on 4 vCPUs (Intel Xeon).", "r²SCAN+SOC single point with density of states (8 atoms, 98 k-points, 784-point k-mesh for the density of states): 26 s on 16 vCPUs (Intel Xeon).", "Together these used 68 vCPU-minutes."]}}